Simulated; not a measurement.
{"formula": "Na3PdH4", "space_group": "Pmn2_1", "property": "optical response and colour of a metal", "method": {"name": "r²SCAN", "program": "dft", "known_error": "In our tests on 21 metals, its reflectance near 633 nm missed the measured one by 4 percentage points in the median, but by 19 to 28 in copper, TiN and AuAl₂, and in an earlier test by 38 in VN."}, "notes": ["The spectrum is that of independent particles, without local fields or spin–orbit coupling. The free electrons' damping isn't calculated, but taken as 0.1 eV. The transitions between bands are smeared by 0.1 eV, and their lifetimes, which would smooth peaks and dips, are left out.", "A reflectance is a flat surface's at normal incidence, and the colour is that of its mirror reflection in daylight. They and ε are means over polarisations. The film is free-standing and has that mean ε, and the sunlight is AM1.5G. The sphere is far smaller than the wavelength, and a value for a range is a mean over photon energy. The dip is the lowest clear local minimum from 390 to 750 nm, and its place is only rough.", "The lowest plasmon is taken as the first energy at which ε₁ rises through zero with an ε₂ under 2, or under 5 if that zero is sharp. The strongest peak of energy loss can lie far higher."], "values": {"unscreened_plasma_energy_of_free_electrons_eV": 2.73, "least_unscreened_plasma_energy_over_polarisations_eV": 1.76, "polarisation_of_plasmon_and_onset": "along c", "lowest_plasmon_eV": 2.7, "interband_onset_eV": 1.02, "width_of_clear_window_above_plasmon_eV": 0.45, "reflectance_percent": {"450 nm": 11, "550 nm": 35, "633 nm": 38, "650 nm": 37}, "permittivity_at_633_nm": {"ε1": -0.87, "ε2": 4.5}, "dip_in_reflectance": {"wavelength_nm": 440, "reflectance_percent": 9}, "interband_ε2": {"0.5 eV": 0.58, "0.75 eV": 0.37, "1 eV": 0.72, "1.25 eV": 3.1, "1.5 eV": 6.6, "2 eV": 3.9, "3 eV": 0.87, "5 eV": 3.4}, "plasmonic_quality_−ε1/ε2_at_633_nm": 0.19, "colour_CIELAB": {"L*": 65, "a*": -7, "b*": 30, "C*": 31}, "sunlight_absorbed_by_an_opaque_piece_percent": 67, "daylight_through_a_10_nm_film_percent": 82, "width_of_hyperbolic_range_eV": 0.51, "absorption_of_a_small_sphere_in_water_um2_per_um3": {"400 to 700 nm": 22, "700 to 1350 nm": 10}, "mean_interband_ε2_from_800_to_2500_nm": 2.1}, "structure": {"cell": {"a": 7.801, "b": 5.575, "c": 4.81}, "sites": [["Na", "2a", 0, 0.1451, 0], ["Na", "4b", 0.2489, 0.6937, 0.0088], ["Pd", "2a", 0, 0.7739, 0.533], ["H", "2a", 0, 0.0735, 0.479], ["H", "2a", 0, 0.518, 0.71], ["H", "4b", 0.2134, 0.7549, 0.499]], "relaxed_in": "r²SCAN", "starting_structure": "a calculated one from the Alexandria database"}, "ground_state": {"method": "r²SCAN", "program": "dft", "energy_above_hull_meV_per_atom": 63, "magnetic_order": "none"}, "notes_on_the_results": {"notes": ["The free electrons' plasma energy is 2.73 eV (1.8 along a, 1.8 along b and 4.0 along c). The plasmon is given for light polarised along c, where the crystal conducts best. That polarisation's ε₁ first rises through zero at 1.35 eV, but with an ε₂ of 6.0 that is too damped to count as a plasmon. The lowest zero that is sharp, or has little loss, is the plasmon at 2.70 eV. By axis, the lowest plasmons are: 0.81 eV along a, 0.63 eV along b and 2.70 eV (a zero at 1.35 eV is too damped) along c.", "Up to 8 eV, the mean ε₂ of the transitions between bands has local peaks of 7.0 at 1.6 eV, 4.0 at 4.6 eV and 3.4 at 6.2 eV. For light polarised along c, the ε₂ of the transitions between bands first reaches 1 at 1.02 eV. It stays under 1 from the plasmon up to 3.15 eV, which is a clear window of 0.45 eV.", "At 633 nm, by axis, ε is 2.2 + 3.2i along a, 0.96 + 5.8i along b and −5.8 + 4.3i along c. Depending on the polarisation, it reflects 17% along a, 30% along b and 66% along c, a contrast of 49 points.", "Between 0.5 and 5 eV, a small sphere of it in water absorbs with its most prominent peak at 2.23 eV, where its cross-section for each volume is 92 μm² per μm³ and ε is −3.3 + 0.92i for the polarisation that absorbs most. The sphere's plasmon needs ε₁ near −3.5 and a small ε₂.", "From 2.14 eV to 2.65 eV the crystal is hyperbolic: ε₁ is negative for one polarisation and positive for another, and in both larger in size than ε₂. The loss matters least at 2.28 eV, where ε is 2.3 + 0.56i along a, 0.89 + 3.0i along b and −2.7 + 0.73i along c. Its lower end is set by the positive ε₁, and just beyond it ε is 1.6 + 1.7i along a. Its upper end is set by the negative ε₁, and just beyond it ε is −0.24 + 0.25i along c. The next widest such range is from 0.68 to 1.15 eV."]}, "run_times": {"this_property": ["r²SCAN single point with independent-particle optics (16 atoms, 288 k-points, 144-point k-mesh for the optics, 126 bands, k·p interpolation between the k-points): 2.4 min on 4 vCPUs (Intel Xeon)."]}}